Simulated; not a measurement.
{"formula": "ZrNiAl4", "space_group": "Cmcm", "property": "plasma frequency and Fermi velocity", "method": {"name": "r²SCAN", "program": "The DFT code and BoltzTraP2 26.3.1", "known_error": "In our tests on 28 metals, its plasma frequencies missed the measured ones by 13% in the median and were mostly too high, most of all in the magnets Fe and FeSn, at 1.7 and 2.6 times the measured."}, "notes": ["BoltzTraP2 interpolated the bands from 1265 irreducible k-points. The sums over the Fermi surface are at 300 K, without spin–orbit coupling. The plasma frequency is Drude's, unscreened. All electrons are taken to have one mean free path λ, which isn't calculated. Correlations that make electrons heavier are left out."], "structure": {"cell": {"a": 3.95, "b": 14.875, "c": 6.457}, "sites": [["Zr", "4c", 0, 0.3835, 0.25], ["Ni", "4c", 0, 0.728, 0.25], ["Al", "4a", 0, 0, 0], ["Al", "4c", 0, 0.5744, 0.25], ["Al", "8f", 0, 0.1863, 0.0506]], "relaxed_in": "r²SCAN", "starting_structure": "a calculated one from the Alexandria database"}, "values": {"plasma_frequency_eV": 3.24, "rms_fermi_velocity_1e5_m_per_s": 4.56, "resistivity_times_mean_free_path_1e-16_ohm_m2": 23.8, "lowest_plasma_frequency_eV": 3.02, "highest_plasma_frequency_eV": 3.37, "resistivity_times_mean_free_path_along_best_axis_1e-16_ohm_m2": 20.8, "resistivity_times_mean_free_path_along_worst_axis_1e-16_ohm_m2": 27.3}, "ground_state": {"method": "r²SCAN", "program": "dft", "energy_above_hull_meV_per_atom": 76, "magnetic_order": "none"}, "notes_on_the_results": {"notes": ["The plasma frequency is 3.37 eV along a, 3.31 along b and 3.02 along c, with a root mean square of 3.24. On their own k-mesh, these sums have 0.30 states per eV and atom at the Fermi level.", "The resistivity times λ is 20.8 × 10⁻¹⁶ Ω m² along b, 24.1 along a and 27.3 along c, with a harmonic mean of 23.8."]}, "run_times": {"this_property": ["r²SCAN single point with band energies, 7 runs (12 atoms, 240 k-points): from 7 s (bands at 83 k-points) to 23 s (bands at 1,265 k-points) on 16 vCPUs (AMD EPYC), summing to 82 s.", "BoltzTraP2, band interpolation and Boltzmann transport, 4 runs (12 atoms, 6 bands): from 4 s (83 irreducible k-points) to 9 s (1,265 irreducible k-points) on 4 vCPUs (Intel Xeon), summing to 22 s.", "Together these used 23 vCPU-minutes."]}}